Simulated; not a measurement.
{"formula": "La2FePt3Si4", "space_group": "P-4m2", "property": "magnetic ground state among collinear orders", "method": {"name": "r²SCAN", "program": "dft", "known_error": "On metals of V to Ni other than oxides and halides in our tests, it told rightly whether a magnet has a net moment or is an antiferromagnet in 82 of 96, made strong magnets' net moments 14% too large on average, and gave moments to 13 of 22 that have no magnetic order. Its competing phases and elements may have used any of our builds. Put on one zero, their energies agreed within 0.13 meV per atom in nine of ten, but about one magnetic run in fifty ended in another state."}, "notes": ["The moments are spins alone, and a site's is that within a sphere whose radius is about 0.4 of its atom's shortest bond.", "The values with spin–orbit coupling rest on a further run, with no atom moved and the spins started along c. All the others leave it out.", "r²SCAN puts the magnetic metals Cr, Fe and Co too low in energy beside many of their compounds, so one that has been made can seem unstable, most of all where that element is among its competing phases.", "Plain r²SCAN's moments in the antiferromagnetic metals that we tested were about right where the measured ones are large, but 1 to 2 μB too high where those are about 2 μB or less. Plain r²SCAN also gives moments, small or large, to many metals that have no magnetic order."], "caution": "Some of these results are doubtful; see the notes after them.", "values": {"magnetic_order": "antiferromagnetic", "kind_of_order_is_decided_in_this_method": true, "net_moment_μB_per_formula_unit": 0.0, "site_moments_μB": {"Fe": [2.67, -2.67]}, "with_spin_orbit": {"sizes_of_spin_moments_μB": {"Fe": 2.67}}, "without_it_on_the_same_k_points": {"sizes_of_spin_moments_μB": {"Fe": 2.68}}, "list_of_orders": [{"order": "the ground state's order (spins opposed in all of the Fe–Fe pairs at 4.26 Å and none at 9.99 Å)", "energy_meV_per_magnetic_atom": -65}, {"order": "spins opposed in all of the Fe–Fe pairs at 4.26 Å and half at 9.99 Å", "energy_meV_per_magnetic_atom": -56}, {"order": "spins opposed in all of the Fe–Fe pairs at 4.26 Å and all at 9.99 Å", "energy_meV_per_magnetic_atom": -47}, {"order": "spins opposed in half of the Fe–Fe pairs at 4.26 Å and all at 9.99 Å", "energy_meV_per_magnetic_atom": -26}, {"order": "parallel spins", "energy_meV_per_magnetic_atom": 0}]}, "structure": {"cell": {"a": 4.256, "c": 9.971}, "sites": [["La", "2g", 0, 0.5, 0.2523], ["Fe", "1a", 0, 0, 0], ["Pt", "1b", 0.5, 0.5, 0], ["Pt", "2g", 0, 0.5, 0.6208], ["Si", "1c", 0.5, 0.5, 0.5], ["Si", "1d", 0, 0, 0.5], ["Si", "2g", 0, 0.5, 0.8734]], "relaxed_in": "r²SCAN", "starting_structure": "a calculated one from the Alexandria database"}, "ground_state": {"method": "r²SCAN", "program": "dft", "energy_above_hull_meV_per_atom": 7}, "notes_on_the_results": {"notes": ["By their coarse meshes of k-points, the list's energies can be several meV off.", "Spins are opposed in all of the Fe–Fe pairs at 4.26 Å and in none at 6.02 Å. The spins form alternating (110) layers, 3.0 Å apart.", "This is the lowest state found from eight collinear starts. The list's distances and energies, per Fe, are from rougher runs with fewer k-points, on the structure relaxed from parallel spins. With the two compared states relaxed and with the full k-points, this state lies 69 meV per Fe below parallel spins. The list leaves out further states, from −26 up."]}}